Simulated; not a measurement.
{"formula": "Ba2PdSn2", "space_group": "C2/m", "property": "optical response and colour of a metal", "method": {"name": "r²SCAN", "program": "dft", "known_error": "In our tests on 21 metals, its reflectance near 633 nm missed the measured one by 4 percentage points in the median, but by 19 to 28 in copper, TiN and AuAl₂, and in an earlier test by 38 in VN."}, "notes": ["The spectrum is that of independent particles, without local fields or spin–orbit coupling. The free electrons' damping isn't calculated, but taken as 0.1 eV. The transitions between bands are smeared by 0.1 eV, and their lifetimes, which would smooth peaks and dips, are left out.", "A reflectance is a flat surface's at normal incidence, and the colour is that of its mirror reflection in daylight. They and ε are means over polarisations. The film is free-standing and has that mean ε, and the sunlight is AM1.5G. The sphere is far smaller than the wavelength, and a value for a range is a mean over photon energy.", "The lowest plasmon is taken as the first energy at which ε₁ rises through zero with an ε₂ under 2, or under 5 if that zero is sharp. The strongest peak of energy loss can lie far higher. Over 8 eV ε₁ often grazes zero, so the plasmon can be many eV wide, and another zero could have counted. Its energy hasn't been tested against measurement."], "structure": {"cell": {"a": 12.444, "b": 4.714, "c": 11.988, "beta": 110.17}, "sites": [["Ba", "4i", 0.0305, 0, 0.1688], ["Ba", "4i", 0.1838, 0, 0.6162], ["Pd", "4i", 0.3374, 0, 0.1749], ["Sn", "4i", 0.2842, 0, 0.9349], ["Sn", "4i", 0.4767, 0, 0.6119]], "relaxed_in": "r²SCAN", "starting_structure": "a calculated one from the Alexandria database"}, "values": {"unscreened_plasma_energy_of_free_electrons_eV": 2.12, "least_unscreened_plasma_energy_over_polarisations_eV": 1.01, "polarisation_of_plasmon_and_onset": "in the direction in which the crystal conducts best", "lowest_plasmon_eV": 10.7, "interband_onset_eV": null, "reflectance_percent": {"450 nm": 45, "550 nm": 43, "633 nm": 47, "650 nm": 47}, "permittivity_at_633_nm": {"ε1": 3.7, "ε2": 16}, "interband_ε2": {"0.5 eV": 15, "0.75 eV": 18, "1 eV": 15, "1.25 eV": 18, "1.5 eV": 18, "2 eV": 16, "3 eV": 11, "5 eV": 5.5}, "colour_CIELAB": {"L*": 73, "a*": 3, "b*": 0, "C*": 3}, "sunlight_absorbed_by_an_opaque_piece_percent": 54, "daylight_through_a_10_nm_film_percent": 33, "width_of_hyperbolic_range_eV": 0.17, "absorption_of_a_small_sphere_in_water_um2_per_um3": {"400 to 700 nm": 18, "700 to 1350 nm": 5.5}, "mean_interband_ε2_from_800_to_2500_nm": 17}, "ground_state": {"method": "r²SCAN", "program": "dft", "energy_above_hull_meV_per_atom": 81, "magnetic_order": "none"}, "notes_on_the_results": {"notes": ["The free electrons' plasma energy is 2.12 eV (3.1 along b, 1.7 at 38° from c and 1.0 at 17° from a). The plasmon is given for light polarised in the direction in which the crystal conducts best. That polarisation's ε₁ first rises through zero at 0.61 eV, but with an ε₂ of 13 that is too damped to count as a plasmon. The lowest zero that is sharp, or has little loss, is the plasmon at 10.70 eV.", "Up to 8 eV, the mean ε₂ of the transitions between bands has a local peak of 18 at 1.4 eV. For light polarised in the direction in which the crystal conducts best, the ε₂ of the transitions between bands is already over 1 at 0.3 eV, the lowest energy that is looked at, so no onset is given. A clear window, in which it stays under 1 just above the plasmon, is looked for only where the plasmon lies under 5 eV.", "At 633 nm, by axis, ε is −0.59 + 17i along b, 3.7 + 20i at 7° from c and 8.0 + 12i nearly perpendicular to the bc plane. Depending on the polarisation, the reflectance runs from 40 to 51%, a contrast of 12 points by the unrounded values.", "The absorption of a small sphere of it in water has no strong, clear peak between 0.5 and 5 eV, but rises to 87 μm² per μm³ by 5 eV. The sphere's plasmon needs ε₁ near −3.5 and a small ε₂.", "From 0.32 eV to 0.49 eV the crystal is hyperbolic: ε₁ is negative for one polarisation and positive for another, and in both larger in size than ε₂. The loss matters least at 0.42 eV, where ε is −30 + 19i along b and 21 + 13i at 33° from a. Its lower end is set by the positive ε₁, and just beyond it ε is 14 + 14i at 33° from a. Its upper end is set by the negative ε₁, and just beyond it ε is −14 + 15i along b."]}, "run_times": {"this_property": ["r²SCAN single point with independent-particle optics (10 atoms, 200 k-points, 100-point k-mesh for the optics, 185 bands, k·p interpolation between the k-points): 50 s on 16 vCPUs (AMD EPYC)."]}}